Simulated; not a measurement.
{"formula": "La3Ru3Ga", "space_group": "Cmcm", "property": "Bader charges", "method": {"name": "r²SCAN, with Bader's analysis of the density", "program": "our DFT code", "known_error": "In our tests on over 100 crystals, our DFT code's and VASP's mean charges of an element differed by 0.01 e in the median, and by about 0.3 e at most, in perchlorates, where our DFT code's match a calculation with all the electrons."}, "notes": ["Sites are numbered by element in the order of the structure's list, and are given only where an element's atoms differ by 0.05 e or more.", "A Bader charge is not an oxidation state: in a salt it's usually smaller, and in an alloy it also counts how the atoms share the space.", "Our own script averages the atoms' charges, and gives any maximum of the density on a bond between two like atoms of a non-metal or metalloid to those atoms.", "Electrons between the atoms, as in an electride, count as an atom's unless the density has a maximum there."], "values": {"mean_charges_e": {"La": 1.22, "Ru": -1.17, "Ga": -0.13}, "charges_of_unlike_sites_e": {"La1": 1.27, "La2": 1.19, "Ru1": -1.35, "Ru2": -1.09}, "mean_basin_volumes_Å3": {"La": 22.5, "Ru": 23.6, "Ga": 18.2}}, "structure": {"cell": {"a": 4.149, "b": 11.241, "c": 13.442}, "sites": [["La", "4c", 0, 0.0271, 0.25], ["La", "8f", 0, 0.3016, 0.106], ["Ru", "4c", 0, 0.7323, 0.25], ["Ru", "8f", 0, 0.4107, 0.5841], ["Ga", "4a", 0, 0, 0]], "relaxed_in": "r²SCAN", "starting_structure": "a calculated one from the Alexandria database"}, "ground_state": {"method": "r²SCAN", "program": "our DFT code", "energy_above_hull_meV_per_atom": 70, "magnetic_order": "none"}, "run_times": {"this_property": ["Our DFT code, r²SCAN single point with Bader charges (14 atoms, 324 k-points): 25 s on 16 vCPUs (AMD EPYC)."]}}